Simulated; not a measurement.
{"formula": "C8H8S4", "space_group": "P2_1/c", "property": "spin–orbit splittings at the band edges", "method": {"name": "r²SCAN with spin–orbit coupling", "program": "dft", "known_error": "In our tests on 11 semiconductors with no atom heavier than tellurium, r²SCAN's split-off energies were typically 5% under the measured ones (in Carrier and Wei, arXiv:cond-mat/0403409), while its gaps are usually too narrow, and its spin splittings have had only one test against measurement (Sakano et al., arXiv:1205.3005)."}, "notes": ["The bands, and so the gap, were made self-consistent with spin–orbit coupling, with no atom moved.", "The crystal has an inversion, which with time reversal keeps every level twofold, so no band's spins are split.", "The remaining notes are on the crystal's structure and ground state.", "In a crystal of molecules, the gap in r²SCAN+rVV10 was typically 35 to 45% narrower than by G₀W₀ in our tests."], "values": {"r²SCAN_gap_without_the_coupling_eV": 2.06, "r²SCAN_gap_with_the_coupling_eV": 2.06, "valence_top_at": "Γ", "conduction_bottom_at": "Γ", "valence_spin_splitting_meV": 0, "valence_spin_splitting_coefficient_α_eV_Å": 0, "conduction_spin_splitting_meV": 0, "conduction_spin_splitting_coefficient_α_eV_Å": 0}, "structure": {"cell": {"a": 9.198, "b": 10.12, "c": 10.291, "beta": 101.59}, "sites": [["C", "4e", 0.0221, 0.1258, 0.3775], ["C", "4e", 0.0896, 0.6983, 0.085], ["C", "4e", 0.1555, 0.1873, 0.0258], ["C", "4e", 0.2289, 0.5305, 0.1987], ["C", "4e", 0.2343, 0.6451, 0.1282], ["C", "4e", 0.3544, 0.0559, 0.7611], ["C", "4e", 0.369, 0.7056, 0.0911], ["C", "4e", 0.3797, 0.6723, 0.9481], ["H", "4e", 0.2783, 0.7002, 0.8783], ["H", "4e", 0.335, 0.1591, 0.7311], ["H", "4e", 0.3631, 0.6869, 0.6019], ["H", "4e", 0.3733, 0.052, 0.8696], ["H", "4e", 0.3961, 0.5662, 0.9371], ["H", "4e", 0.4558, 0.024, 0.731], ["H", "4e", 0.4693, 0.6735, 0.1598], ["H", "4e", 0.4719, 0.7252, 0.9193], ["S", "4e", 0.0331, 0.6672, 0.4847], ["S", "4e", 0.0482, 0.0122, 0.7098], ["S", "4e", 0.2005, 0.1819, 0.4313], ["S", "4e", 0.2828, 0.0886, 0.1132]], "relaxed_in": "r²SCAN+rVV10", "starting_structure": "a measured one from the Crystallography Open Database"}, "ground_state": {"method": "r²SCAN+rVV10", "program": "dft", "energy_above_hull_meV_per_atom": 143, "magnetic_order": "none"}, "notes_on_the_results": {"notes": ["Without the coupling, the valence edge at Γ has three levels within 254 meV. With it, the second pair of levels there lies 173 meV lower than the first, and the third 254 meV lower. The closest fit to one threefold level has a split-off energy of under 1 meV. That doesn't count as a value, since unrelated levels can fit so small an energy by chance.", "Without the coupling, the conduction edge isn't a threefold level that lies clear of the other bands, so it gets no split-off energy.", "The remaining notes are on the crystal's structure and ground state.", "Its volume ends 8% smaller than in the measured structure from which it began. The calculation leaves out thermal and zero-point expansion."]}, "run_times": {"this_property": ["r²SCAN single point, 2 runs (80 atoms): 9 s (12 k-points) and 19 s (40 k-points) on 16 vCPUs (Intel Xeon).", "r²SCAN single point with band energies, 2 runs (80 atoms, 12 k-points): 13 s (bands at 5 k-points) and 45 s (bands at 49 k-points) on 16 vCPUs (Intel Xeon).", "r²SCAN+SOC single point with band energies (80 atoms, 12 k-points, with a search for the band edges over many further k-points): 57 s on 16 vCPUs (Intel Xeon).", "Together these used 38 vCPU-minutes."]}}